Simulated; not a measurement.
{"formula": "BaLaCuTe2S", "space_group": "Cmcm", "property": "phonon spectrum", "method": {"name": "harmonic phonons by finite displacements in r²SCAN+rVV10", "program": "Our DFT code for the forces and phonopy 4.13 for the interpolation, with our own scripts for the force constants and sums", "known_error": "In our tests of r²SCAN, 11 of 136 crystals with a measured structure had an imaginary mode, and in 7 crystals whose lowest mode was at 20i to 73i cm⁻¹, VASP's lay within 9 cm⁻¹ of it."}, "notes": ["The force constants are from frozen waves at 6 distinct wavevectors, on a superlattice that is at least 8 Å across.", "The LO–TO splitting is from Born charges and ε∞ found by perturbation theory in our DFT code with r²SCAN.", "The zone's boundary is listed only where a wave doubles the cell.", "The dispersion's lines are in the reciprocal axes of the conventional cell, and run from Γ up to the wave that doubles the primitive cell. A point with * is interpolated, which is least sure for the lowest branches, and can make a real mode imaginary. At ζ = 0 the longitudinal modes have their shift for that direction. On a superlattice under 10 Å across, a low mode with * can be off by half or more, as one was in our test of HfVGe.", "A negative frequency is an imaginary one.", "Wavevectors q are in the reciprocal axes of the conventional cell. After ≡ comes the shortest equivalent one.", "The values leave out spin–orbit coupling.", "The remaining notes are on the crystal's structure and ground state.", "r²SCAN+rVV10 puts Cu's and Ag's filled d levels too high, so such a compound's gap is typically 0.6 to 1.1 eV too narrow, and can close.", "With spin–orbit coupling a gap in r²SCAN+rVV10 is usually too narrow, so it needn't be nearer the real one than the gap without."], "caution": "Some of these results are doubtful; see the notes after them.", "structure": {"cell": {"a": 4.382, "b": 14.683, "c": 10.999}, "sites": [["Ba", "4c", 0, 0.2811, 0.25], ["La", "4a", 0, 0, 0], ["Cu", "4c", 0, 0.5289, 0.25], ["Te", "8f", 0, 0.3527, 0.5702], ["S", "4c", 0, 0.9428, 0.25]], "relaxed_in": "r²SCAN+rVV10", "starting_structure": "a calculated one from the Open Quantum Materials Database"}, "values": {"has_imaginary_modes": true, "most_imaginary_frequency_cm-1": -34, "most_imaginary_at": "Γ", "highest_frequency_cm-1": 286, "optical_frequencies_at_gamma_cm-1": [-34, -34, 52, 57, 62, 68, 76, 78, 79, 82, 82, 83, 89, 95, 99, 106, 117, 118, 121, 123, 124, 134, 144, 146, 149, 149, 151, 155, 160, 196, 198, 242, 286], "frequencies_at_zone_boundary_cm-1": {"q = (0, 0, 1/2)": [-34, -34, 31, 31, 34, 34, 53, 53, 74, 74, 75, 75, 86, 86, 93, 93, 102, 102, 105, 105, 121, 121, 123, 123, 143, 143, 146, 146, 149, 149, 159, 159, 196, 196, 283, 283], "q = (1, 0, 0) ≡ (0, 1, 0)": [-33, -32, 40, 44, 44, 53, 54, 55, 61, 62, 62, 67, 79, 86, 88, 91, 97, 100, 102, 118, 122, 125, 125, 128, 134, 143, 144, 146, 150, 153, 163, 165, 200, 212, 242, 281], "q = (1, 0, 1/2) ≡ (0, 1, 1/2)": [-33, -33, 40, 40, 49, 49, 57, 57, 65, 65, 68, 68, 83, 83, 89, 89, 99, 99, 110, 110, 123, 123, 123, 123, 138, 138, 147, 147, 147, 147, 164, 164, 204, 204, 270, 270], "q = (1/2, 1/2, 0)": [20, 38, 55, 55, 62, 66, 66, 72, 72, 73, 77, 78, 79, 79, 87, 95, 103, 107, 116, 118, 120, 129, 131, 132, 134, 134, 135, 145, 160, 163, 185, 187, 190, 192, 241, 276], "q = (1/2, 1/2, 1/2)": [26, 26, 55, 55, 66, 66, 69, 69, 71, 71, 78, 78, 83, 83, 95, 95, 108, 108, 117, 117, 119, 119, 130, 130, 134, 134, 141, 141, 162, 162, 187, 187, 188, 188, 262, 262]}, "dispersion_cm-1": {"(ζ, 0, 0)": {"ζ = 0": [-34, -28, 0, 0, 0, 52, 57, 62, 68, 76, 78, 79, 82, 82, 83, 89, 95, 99, 106, 117, 118, 121, 124, 131, 134, 144, 146, 149, 151, 155, 160, 191, 196, 198, 242, 286], "ζ = 1/2*": [20, 38, 55, 56, 60, 67, 67, 71, 73, 73, 75, 77, 80, 83, 85, 92, 107, 108, 116, 117, 118, 130, 132, 133, 133, 134, 136, 145, 160, 163, 185, 187, 189, 192, 241, 276], "ζ = 1": [-33, -32, 40, 44, 44, 53, 54, 55, 61, 62, 62, 67, 79, 86, 88, 91, 97, 100, 102, 118, 122, 125, 125, 128, 134, 143, 144, 146, 150, 153, 163, 165, 200, 212, 242, 281]}, "(0, ζ, 0)": {"ζ = 0": [-34, -34, 0, 0, 0, 52, 57, 62, 68, 76, 79, 80, 82, 82, 83, 89, 99, 104, 106, 117, 120, 121, 123, 124, 134, 144, 146, 149, 149, 151, 155, 171, 196, 216, 242, 286], "ζ = 5/12*": [-34, -33, 21, 25, 31, 50, 53, 60, 62, 70, 74, 77, 78, 86, 87, 93, 98, 103, 104, 117, 120, 121, 124, 126, 133, 144, 145, 146, 149, 153, 160, 168, 197, 215, 242, 284], "ζ = 1/2*": [-34, -33, 25, 29, 37, 48, 53, 59, 62, 67, 72, 76, 78, 87, 87, 95, 98, 101, 104, 118, 120, 121, 124, 127, 133, 144, 145, 145, 149, 153, 161, 167, 198, 214, 242, 283], "ζ = 1": [-33, -32, 40, 44, 44, 53, 54, 55, 61, 62, 62, 67, 79, 86, 88, 91, 97, 100, 102, 118, 122, 125, 125, 128, 134, 143, 144, 146, 150, 153, 163, 165, 200, 212, 242, 281]}, "(0, 0, ζ)": {"ζ = 0": [-34, -34, 0, 0, 0, 52, 57, 62, 68, 76, 78, 79, 82, 82, 84, 95, 98, 99, 106, 117, 118, 121, 123, 124, 141, 144, 146, 149, 149, 151, 158, 160, 196, 198, 279, 286], "ζ = 1/4*": [-34, -34, 16, 17, 30, 44, 48, 67, 68, 73, 76, 80, 82, 85, 90, 94, 98, 100, 105, 113, 120, 122, 123, 123, 142, 145, 147, 147, 148, 150, 158, 160, 195, 197, 280, 285], "ζ = 1/2": [-34, -34, 31, 31, 34, 34, 53, 53, 74, 74, 75, 75, 86, 86, 93, 93, 102, 102, 105, 105, 121, 121, 123, 123, 143, 143, 146, 146, 149, 149, 159, 159, 196, 196, 283, 283]}}, "density_of_states": {"bin_width_cm-1": 20, "percent_of_modes": [1, 3, 8, 18, 12, 13, 13, 10, 4, 7, 1, 0, 2, 3, 1], "percent_imaginary": 3.0}, "mean_frequency_cm-1": null, "zero_point_energy_meV_per_atom": null, "vibrational_entropy_J_per_K_mol_atoms": null, "isochoric_heat_capacity_J_per_K_mol_atoms": null}, "ground_state": {"method": "r²SCAN+rVV10", "program": "our DFT code", "energy_above_hull_meV_per_atom": 43, "magnetic_order": "none"}, "notes_on_the_results": {"notes": ["There are imaginary modes at 4 of the 6 wavevectors that were calculated. The lowest calculated mode is 34i cm⁻¹ at Γ. It has 89% of its kinetic energy on Cu, and moves the atoms mostly along a. Cu moves furthest. So the crystal would distort at 0 K, unless zero-point motion prevents it. Heat can make such a structure stable, which harmonic phonons can't show.", "The optical frequencies at Γ are without the shift of the longitudinal modes, which takes none above the highest.", "The sums over the modes don't count as values, since they need every mode to be real. With every imaginary mode, which is 3.0% of all, taken as a real one of the same size, the sums over the zone give a mean frequency of 114 cm⁻¹, a zero-point energy of 21.1 meV per atom, and at 298 K an entropy of 44.1 and a heat capacity of 24.2 J/(K·mol of atoms). The lowest gap in the spectrum runs from 216 to 241 cm⁻¹."]}, "run_times": {"this_property": ["Our DFT code, r²SCAN+rVV10 single point, 55 runs: from 19 s (12 atoms, 192 k-points) to 1.7 min (24 atoms, 96 k-points) on 16 vCPUs (AMD EPYC), summing to 56 min.", "Our DFT code, r²SCAN DFPT permittivity and Born charges with their ground state (12 atoms, 80 k-points, further k-points of its own for the field's response): 66 s on 16 vCPUs (AMD EPYC).", "phonopy, phonon spectrum and thermal properties from given force constants (12 atoms): 5 s on 4 vCPUs (Intel Xeon).", "phonopy, phonon density of states from given force constants (12 atoms): 2 s on 4 vCPUs (Intel Xeon).", "phonopy, phonon dispersion from given force constants (12 atoms): 1 s on 4 vCPUs (Intel Xeon).", "Together these used 15 vCPU-hours."]}}